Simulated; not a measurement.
{"material": "amorphous In₆₄Ga₂₃Hf₁₃ oxide", "nominal_atomic_percent": {"Ga": 8.97, "Hf": 5.07, "In": 24.95, "O": 61.01}, "how_its_cells_were_made": "The learned potential PET-MAD-S 1.6 cooled 6 melts of about 100 atoms (starting temperature 3300 to 3800 K) at 73 to 240 K/ps, with its pressure corrected to DFT's, to 45% of their starting temperature, and then to 300 K in a few ps. VASP, in r²SCAN+rVV10 without spin, then relaxed each glass's atoms and volume at 0 K. Springs kept the hot anions from pairing. So fast a quench leaves more disorder than a real glass has, and the composition may really crystallise or unmix.", "cell": "Number 4 of 6. One cell's values scatter about the glass's.", "atoms_in_the_cell": {"Ga": 9, "Hf": 5, "In": 25, "O": 61}, "structure": {"method": "A learned potential's quench, last relaxed in r²SCAN+rVV10 by our DFT code.", "cubic_cell_side_angstrom": 10.917, "positions_angstrom": {"Ga": [[4.67, 2.96, 10.79], [10.53, 0.84, 3.98], [8.92, 9.71, 9.73], [4.93, 4.08, 4.62], [10.2, 7.59, 0.78], [2.01, 2.23, 1.13], [0.73, 6.27, 3.33], [6.9, 4.31, 0.9], [9.06, 2.49, 6.86]], "Hf": [[7.13, 0.82, 4.01], [8.21, 7.78, 3.82], [4.35, 7.79, 3.55], [8.38, 4.01, 3.94], [2.66, 6.29, 6.04]], "In": [[2.9, 0.35, 9.46], [1.14, 0.58, 6.72], [2.36, 7.9, 0.49], [0.84, 8.96, 4.51], [6.06, 9.34, 9.26], [3.53, 9.19, 6.97], [8.49, 6.2, 9.39], [10.07, 6.09, 6.05], [0.54, 8.31, 8.2], [6.44, 7.27, 6.77], [10.37, 2.12, 9.55], [7.52, 1.2, 0.42], [3.58, 3.31, 7.31], [4.43, 10.68, 1.37], [1.41, 3.5, 4.01], [3.59, 5.18, 1.62], [6.66, 3.73, 8.47], [4.01, 6.03, 8.91], [8.71, 9.84, 6.37], [10.35, 4.11, 1.34], [0.41, 10.77, 0.96], [6.75, 7.7, 0.97], [3.44, 0.74, 4.23], [6.01, 0.58, 7.02], [0.94, 5.46, 9.47]], "O": [[0.53, 2.41, 2.22], [4.68, 4.07, 9.2], [7.87, 8.16, 9.9], [8.4, 7.65, 5.99], [6.48, 0.66, 2.12], [2.25, 4.97, 7.82], [10.55, 1.66, 7.58], [1.71, 4.91, 2.46], [10.27, 7.35, 4.12], [2.96, 3.5, 0.34], [1.11, 5.23, 5.21], [2.79, 7.42, 7.74], [6.68, 2.93, 10.52], [4.32, 5.56, 3.7], [9.27, 3.98, 5.8], [7.94, 9.88, 4.29], [7.75, 5.83, 4.15], [8.3, 3.66, 1.83], [2.46, 10.25, 5.47], [8.67, 7.8, 1.86], [4.55, 10.47, 8.24], [8.96, 1.77, 3.8], [4.53, 1.12, 10.61], [4.38, 5.01, 6.28], [0.99, 1.7, 4.88], [6.78, 9.49, 7.18], [3.99, 9.71, 3.19], [7.26, 5.6, 7.8], [1.28, 1.24, 10.57], [10.09, 9.37, 0.17], [4.58, 7.74, 5.68], [6.52, 3.13, 4.28], [3.44, 2.88, 4.81], [0.76, 7.64, 6.27], [10.53, 10.45, 5.48], [3.15, 1.27, 2.24], [3.99, 7.25, 1.63], [5.23, 3.91, 1.48], [0.33, 10.4, 2.95], [2.53, 9.94, 0.34], [2.58, 1.66, 7.82], [9.76, 5.88, 0.15], [7.51, 10.91, 9.63], [0.72, 7.53, 10.07], [0.27, 3.77, 10.4], [0.78, 7.51, 1.87], [5.4, 0.49, 5.01], [5.56, 9.25, 0.34], [5.34, 7.53, 8.55], [9.79, 9.6, 8.15], [8.63, 3.1, 8.56], [2.8, 6.02, 10.56], [7.97, 1.07, 6.24], [2.3, 7.4, 4.18], [6.3, 7.86, 3.06], [10.24, 6.18, 8.16], [6.85, 5.86, 10.89], [1.79, 10.0, 8.14], [10.26, 4.76, 3.31], [5.57, 2.53, 7.21], [9.57, 1.14, 0.28]]}}, "density": {"method": "The volume that VASP's r²SCAN+rVV10 gave after the learned potential's quench.", "known_error": "It was 4% from the measured density (root mean square) in 45 oxide glasses and dense films.", "g_per_cm3": 6.85}, "thermal_conductivity": {"method": "Calculated by the harmonic theory of Allen and Feldman, in r²SCAN+rVV10 without spin, by our plane-wave PAW DFT code. That relaxed the cell's atoms again at its volume, to 0.003 eV/Å, and found its force constants by perturbation theory, at 500 eV and Γ. They were interpolated to 4×4×4 wavevectors, with the long-ranged forces of the Born charges. A mode's diffusivity sums its couplings to the others by the heat flux, and we gave that sum's delta function a Gaussian's standard deviation of 1 meV, which is four spacings of the lower half of the modes. The modes have Bose–Einstein statistics, and the structure is frozen at every temperature. Anharmonicity, the long free paths of sound waves, any electrons' heat and a film's interfaces are left out.", "known_error": "It usually reads low, and it failed its check on films. For about 55 bulk oxide glasses at room temperature, it gave a median 0.8 of the measured value, and 0.65 to 1.1 for eight in ten. About a quarter of those were measured as diffusivities, which we multiplied by our own heat capacities. For 19 oxide and nitride films the median was 0.8 too, but that range was 0.5 to 1.6, and it predicted the changes between one laboratory's films no better than assuming none. In–Zn and In–Ga–Zn oxides read 0.45 to 0.75, and no oxide of Hf or Zr could be checked. Other temperatures are nearly unchecked, and the cold values can be much lower still, as Si₃N₄'s was at 100 K.", "at_300_k_w_per_m_k": 0.785, "along_x_y_and_z_at_300_k_w_per_m_k": [0.771, 0.795, 0.789], "by_temperature_w_per_m_k": {"100 K": 0.446, "150 K": 0.582, "200 K": 0.675, "250 K": 0.74, "300 K": 0.785, "400 K": 0.84, "500 K": 0.87, "600 K": 0.888}}, "dielectric_response": {"method": "Perturbation theory in r²SCAN+rVV10 by our DFT code, on a shifted 2×2×2 mesh, with the ions' part from the harmonic modes at Γ. One soft mode can dominate that part in a cell.", "known_error": "These weren't themselves checked against measurements. In 356 oxide cells both constants were a median 2% above those of a method in VASP, whose static constant erred by about 25% against measured oxides. That one was 1.6 to 1.8 times too high for five of nine films with much La or Zr, and only 0.4 to 0.6 of the four highest measured constants, those of Nb₂O₅, SrTa₂O₆, LaLuO₃ and a bismuth borate.", "electronic_dielectric_constant": 4.23, "static_dielectric_constant": 17.7, "mean_born_charges_e": {"Ga": 2.95, "Hf": 5.0, "In": 3.28, "O": -2.19}}, "notes_on_the_results": {"remarks": ["1 of the 6 melts showed Bragg peaks at first, and ended amorphous only when cooled again, faster."]}, "run_times": ["r²SCAN+rVV10 relaxation, perturbation theory with a field and Allen–Feldman sums in our DFT code (100 atoms): 978 s on 16 vCPUs (Intel Xeon)."]}